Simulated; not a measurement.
{"formula": "SbICl8", "space_group": "P4_1", "property": "Mössbauer parameters", "of": {"nucleus": "121Sb"}, "method": {"name": "r²SCAN+rVV10", "program": "dft", "known_error": "In our tests its isomer shifts missed 16 measured ones by 0.5 mm/s on average, and its quadrupole couplings missed 83 measured ones of various elements, three of them Sb's, by 10% in the median."}, "notes": ["The parameters are for atoms at rest. Velocities are for the γ ray of 37.13 keV. The coupling is eQVzz, for the ground level's tabulated quadrupole moment Q of −543 mb (Stone, IAEA, INDC(NDS)-0833, 2021).", "The isomer shift is against InSb, from the density at the nucleus by a straight line that is fitted to the measured shifts of 16 sites. In our tests that line put InSb itself at +0.47 mm/s, and not at zero. How well it ranks similar crystals hasn't been tested.", "Spin–orbit coupling is left out, which can move the gradients at and beside Sb and I. In our tests it moved some heavy elements' by next to nothing, and Bi's in Bi₂Se₃ by over half.", "The remaining notes are on the crystal's structure and ground state.", "The gap of a halide in r²SCAN+rVV10 is typically 25 to 35% too narrow, by our tests."], "values": {"sites": {"Sb": {"isomer_shift_mm_per_s": 4.43, "quadrupole_coupling_mm_per_s": 2.96, "Vzz_1e21_V_per_m2": -6.74, "asymmetry": 0.42, "Vzz_axis": "towards a neighbouring Cl"}}}, "structure": {"cell": {"a": 6.93, "c": 23.798}, "sites": [["Sb", "4a", -0.0028, 0.248, 0], ["I", "4a", 0.1402, 0.2382, 0.3792], ["Cl", "4a", 0.0621, 0.1985, 0.81], ["Cl", "4a", 0.0602, 0.1109, 0.208], ["Cl", "4a", 0.0898, 0.4655, 0.5464], ["Cl", "4a", 0.1979, 0.7266, 0.8171], ["Cl", "4a", 0.228, 0.4078, 0.9438], ["Cl", "4a", 0.2113, 0.587, 0.1872], ["Cl", "4a", 0.246, 0.7268, 0.4316], ["Cl", "4a", 0.3015, 0.4216, 0.3111]], "relaxed_in": "r²SCAN+rVV10", "starting_structure": "a measured one from the Crystallography Open Database"}, "ground_state": {"method": "r²SCAN+rVV10", "program": "dft", "energy_above_hull_meV_per_atom": 0, "magnetic_order": "none"}, "notes_on_the_results": {"notes": ["By Löwdin's projections, Sb's valence shell holds 1.28 s and 2.16 p electrons, of which the p orbital along the axis of Vzz holds 0.72 electrons, and the two across it 0.72 each on average. These counts move charge from anions to cations, so they compare only between sites with like neighbours, and to about 0.03 electron. In our tests an imbalance of under 0.2 electron followed the gradient poorly. In a few test crystals an s electron was worth about −19 mm/s of shift, and a p electron +1."]}, "run_times": {"this_property": ["r²SCAN+rVV10 single point with electric field gradients (40 atoms, 32 k-points): 37 s on 16 vCPUs (Intel Xeon).", "r²SCAN+rVV10 single point (40 atoms, 32 k-points): 62 s on 16 vCPUs (Intel Xeon).", "Together these used 26 vCPU-minutes."]}}